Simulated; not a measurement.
{"title": "Selective deposition: Ru(tmm)(CO)₃ [tricarbonyl(trimethylenemethane)ruthenium] on a layer of the inhibitor SiMe₂(nBu)(NMe₂) [butyl(dimethylamino)dimethylsilane] on amorphous SiO₂ with 4.1 OH per nm²", "layer": {"each_molecule_binds_by": "SiMe₂(nBu)(NMe₂) + H* → SiC₆H₁₅* + C₂H₇N", "molecules_in_the_full_cell": 3, "molecules_per_nm2": 2.1, "note": "The layer is taken as given here, whether or not it would form and last at a process's temperature."}, "notation": "A star marks what is bound to the surface, and an inhibitor's group is written as its formula in square brackets.", "series": [{"series": "Selective deposition: Ru(tmm)(CO)₃ [tricarbonyl(trimethylenemethane)ruthenium] on a layer of SiMe₂(nBu)(NMe₂) [butyl(dimethylamino)dimethylsilane] on each surface", "what_changes": "the surface"}, {"series": "Selective deposition: each precursor on a layer of SiMe₂(nBu)(NMe₂) [butyl(dimethylamino)dimethylsilane] on amorphous SiO₂ with 4.1 OH per nm²", "what_changes": "the precursor"}, {"series": "Selective deposition: Ru(tmm)(CO)₃ [tricarbonyl(trimethylenemethane)ruthenium] on a layer of each inhibitor on amorphous SiO₂ with 4.1 OH per nm²", "what_changes": "the inhibitor"}], "method": {"slab": "The slab was cut from a glass that the learned potential PET-MAD-S 1.6 quenched from the melt, and that r²SCAN+rVV10 relaxed to zero stress. Its lower part is held, and the cut bonds there are capped with H or OH. That potential chose which silanols to condense, and annealed the top, and r²SCAN+rVV10 then chose among several forms. Learned potentials proposed the layer's packing. For this record DFT relaxed all but the 34 held atoms of the slab's 164 (Si₃₂C₁₈H₅₄O₆₀), in a periodic cell of 12.05 by 12.04 Å at 91° (1.45 nm²) that is 32.5 Å high. Those atoms and that height are the full layer's.", "dft": "Plane-wave PAW DFT, with a cutoff of 540 eV (around which the plane waves fade out), the Γ point alone, Gaussian smearing of 0.01 eV and a dipole correction. Each gas is one molecule in a box, at the same cutoff. Structures were converged on r²SCAN+rVV10's own forces, to 0.05 eV/Å, or at worst 0.1, unless a doubt says otherwise, by our optimiser, in which a learned potential only chooses the next point. Each energy is then a single point with a search for lower electronic states, magnetic ones included. The values in HSE06-D3(BJ), optB88-vdW, rev-vdW-DF2 and ωB97M-V are such single points on r²SCAN+rVV10's structures, and not those methods' own minima or saddles.", "search": "The structures were proposed by the potential PET-MAD (PET-MAD-S 1.6, learned from r²SCAN without spin), with D3(BJ) added. For binding, the whole precursor was dropped on the layer from up to 32 starts, and the lowest were briefly annealed with the layer. A reaction's own start counts as bound too, unless the potential's way in to it has a hump that would hinder it. A lower start behind such a hump is noted, or listed as a reaction if it binds by over 1.8 eV. Each search's energies count from the lowest, in DFT, of a few forms of the layer alone, among them any lower one that it had itself made. These reactions were searched, unless a note says otherwise: the sort that is fastest on the clean face and up to two others, at the roomiest places that the layer leaves, and the likeliest of a few sorts of attack on the inhibitor. For each, the precursor was lowered into the layer from up to 32 starts, held with its bonds half made, and annealed. The lowest structures were climbed to saddles, or scanned along those bonds. Where the top was low, the precursor was also drawn back out by stages, to look for a higher point on its way in. DFT then converged the best path's top and its products, but didn't follow the path between them. A saddle has a negative curvature in DFT along the reacting bonds, and may have soft unstable motions besides. Where none was reached, the top is a structure that springs held, without the springs' energy, which can lie above or below the true saddle. Where the way in has a top too, the values are for the one whose free energy at 500 K is estimated to be higher, and each rate takes whichever is higher by its own method and temperature. A second learned potential also annealed some of the best structures, and its structure is used where DFT found that clearly lower. A lower pose or path, or another reaction altogether, may exist.", "warnings": "The optimiser's points go through the program's interface for dynamics, which can warn of a trajectory's energy whenever the search jumps to an unrelated structure. A real change of electronic state at a given structure shows against its single point, and is then listed as a doubt.", "states": "All of these are r²SCAN+rVV10's, unless a key names another method. An atom's number is its place in the cell, and a bonded neighbour is any atom within about 1.3 times the sum of the covalent radii, which at a saddle can be a mere contact. Energies count from the surface before the step, with any arriving gas far away. A slab's gap and edges are those of the whole thin slab at its k-points, surface states and underside included, so they aren't the material's own. The dipole is the whole cell's, and is positive where its positive end is on top. The room above a site is the mean distance to the inhibitors' nearest heavy atom from points 1.5, 3 and 4.5 Å above it, each counted up to 6 Å. Positions are those of the precursor and the atoms that hold it, with the vacuum along +z.", "rates": "Rates are by transition-state theory, from each named method's energies on r²SCAN+rVV10's structures, with a value for each temperature. The spread is the range of the methods' logarithms. rev-vdW-DF2 and optB88-vdW are close kin, so their agreement shows little. Gases are ideal, with their translation, rigid rotation, symmetry number and spin. Estimated vibrations come from a rule of ours, which turns a gas's rigid motions into soft vibrations and is fitted to calculated ones, so their prefactors are only typical ones. On 919 calculated states, most of them outside that fit, it misses the free energy's thermal part by 12% on average (about 13-fold in a rate at 280 °C), and by far more with bulky ligands, so it's shifted to match a like calculated state where there is one. For a bulky precursor that is bonded or reacting on an insulator's layer, that shift instead comes from fits of ours to how tightly its structure is held, made on about 4,000 calculated states. With each face left out in turn, they miss those states' thermal part by 5% on average (about threefold in a rate at 250 °C). They're less sure in the most crowded states, and at a top that is no saddle. Every site is taken to cover 0.2 nm², to match the calculated one, to ignore its neighbours and to trap each molecule that strikes it while it's empty. Desorption follows from that by detailed balance. “At once” marks a constant over kT/h, about 10¹³ s⁻¹, where this theory fails and no spread is given. A reaction's rate is how fast an unreacted site is converted for good, if that were its only reaction. A product can fall back until its by-product leaves, or until a further step uses it up, which is assumed to take a second. Only the time that a site spends unreacted is counted, so a rate can exceed that step's. The rate includes the wait for a molecule, so it can't exceed the collisions, and methods that all reach that limit may still differ on the barrier. Tunnelling, other conformers and a weakly bound molecule's free gliding are left out, so the spread isn't the whole error. These are single steps on an ideal face, and not rates of growth."}, "known_errors": ["This method's transition states missed our check against measurements: r²SCAN+rVV10 put 18 of 19, mostly of small molecules on silicon and metals, lower against the gas than experiments do, and was off by 0.38 eV on average (76% of their mean size, or 3.7 decades in a rate at 250 °C), and rev-vdW-DF2 by 0.30 eV (59%). A second check judged r²SCAN+rVV10's mean errors by pass marks that we fixed beforehand. Its measurements are mostly of small molecules, and its desorptions mostly of weakly bound ones, near 200 K. The 55 free-energy barriers to desorption from metals were 22% off, mostly too high, which passes, but is no better than guessing one value for all (rev-vdW-DF2 was 30% off, mostly too low, and misses). Without Au and Ag r²SCAN+rVV10's error is 32%, which would miss. The 31 on bare oxides and graphite were 18% off, which passes (rev-vdW-DF2 was 29% off, and misses). The 20 prefactors of desorption were 1.5 decades off, mostly too high, which only just passes, but is no better than guessing one value for all. The 16 free-energy barriers to a first reaction on metals were 26% off, mostly too low, which misses (rev-vdW-DF2 was 26% off, mostly too low, and misses). The 14 free-energy barriers to a layer's decomposition on metals were 51% off, mostly too high, which misses, and is no better than guessing one value for all (rev-vdW-DF2 was 50% off, and misses). The worst was four times too high, in a perfect layer that left its fragments no free site, and 3 more layers gave no value. The 10 chances that a precursor reacts at a collision were 4.2 decades off, too high in 8, which misses, and is no better than guessing one value for all (rev-vdW-DF2 was 4.0 decades off, too high in 8, and misses). About half of those references are our estimates from the dose that saturates a face, whereas the calculation is for its best site. The 12 chances that H₂ or CH₄ reacts at a collision with a metal were 1.6 decades off, too high in 12, which passes (rev-vdW-DF2 was 1.0 decades off, too high in 10, and passes). The 43 full layers' densities were 27% off, which misses. On metals the outcome was right for 42 of 43 molecules that react on heating, and 18 of 27 that leave whole, which misses. Another 5 of its slowest cases hadn't ended. No rate was checked for a precursor of Mo, Ru or Hf, on a native oxide, or for any precursor on a layer.", "The layer is one packing in a small periodic cell, on an ideal slab, and a missing molecule repeats in every cell. A real layer has a range of gaps, and boundaries and dirt, and can spread aside to make room. A co-reactant can also change it, as by hydrolysing a silane's remaining ligands. So these numbers don't say whether a real film grows. No barrier in a layer has been checked against a measurement.", "Forty cases on layers were searched again, from another seed and with twice the effort. In r²SCAN+rVV10, 76 bound states moved by 0.06 eV on average (5% of the binding), and three were lower by 0.2 to 0.9 eV. 126 reactions' tops moved by 0.15 eV (13% of their mean distance from the gas's level): 12 were lower by 0.2 to 1.3 eV, and 14 higher by 0.2 to 1.0. So the fastest rate at 250 °C moved over a hundredfold on 17 of 75 faces. Both searches share their potentials and their rules for sites, and can miss the same path.", "Outside the rates, energies are electronic ones, extrapolated to no smearing, with no zero-point, thermal or entropy terms and no spin–orbit coupling. They hold for this slab and coverage, and the slab's size wasn't varied for this case.", "These are calculated steps on ideal slabs, and no forecast of whether or where a film grows, even where the methods agree. A rule that we built on such steps called 22 of 50 published cases of selective deposition rightly (44%), where always saying “no selectivity” gets 25.", "The SiO₂ slab isn't in its lowest form. The values here count from the slab as it was prepared, unless they say otherwise."], "doubts": ["This is one patch of 1.5 nm² of one glass, whose sites differ from each other and from other patches'. It has strained small rings, and hollows about 5 Å deep."], "on_the_full_layer": {"the_layer_alone": {"room_above_the_roomiest_site_Å": 2.8, "gap_eV": {"r²SCAN+rVV10": 5.31, "HSE06-D3(BJ)": 6.2}, "band_edges_from_the_vacuum_eV": {"r²SCAN+rVV10": {"highest_filled": -6.6, "lowest_empty": -1.29}, "HSE06-D3(BJ)": {"highest_filled": -7.23, "lowest_empty": -1.03}}, "dipole_e_Å": -0.02}, "binding": {"value": {"quantity": "adsorption energy of the whole precursor, which is negative where it binds", "eV": {"r²SCAN+rVV10": -0.42, "HSE06-D3(BJ)": -0.45, "optB88-vdW": -0.59, "rev-vdW-DF2": -0.39, "ωB97M-V": -0.47}, "agreement": "The slab's 5 methods with dispersion agree on the sign, and span 0.20 eV, or 48% of r²SCAN+rVV10's value."}, "held_by": "no bond or hydrogen bond, going by distances", "shortest_distances_Å": {"its C to an inhibitor's H": 2.71}, "height_of_its_Ru_above_the_undisturbed_layer's_highest_heavy_atom_Å": 1.2, "bader_charge_of_the_bound_molecule_e": -0.01}, "reactions": [{"sort": "addition of the face's O–H to its tmm ligand and its Ru", "equation": "O–H* + Ru(tmm)(CO)₃ → O–Ru(CO)₃(tmm·H)*"}, {"sort": "loss of its CO to the gas", "equation": "Ru(tmm)(CO)₃ → Ru(tmm)(CO)₂* + CO", "outcome": "Its products didn't keep their bonds as DFT relaxed them."}], "not_searched": ["No attack on the inhibitor was searched, since none of the usual sorts suits it and this precursor."], "rates": {"celsius": [150, 250, 350], "gas_pressure_Pa": 10, "log10_collisions_with_a_site_per_second": [4.2, 4.2, 4.1], "the_whole_molecule": {"vibrations": "estimated", "entropy_of_adsorption_J_per_mol_K_at_250_C_and_1_bar": -184, "desorption": {"log10_rate_constant_per_second": {"r²SCAN+rVV10": ["at once", "at once", "at once"], "rev-vdW-DF2": ["at once", "at once", "at once"], "optB88-vdW": [11.9, 13.0, "at once"], "HSE06-D3(BJ)": ["at once", "at once", "at once"], "ωB97M-V": ["at once", "at once", "at once"]}}, "log10_share_of_sites_taken_if_it_did_not_react": {"r²SCAN+rVV10": [-9.7, -10.4, -10.9], "rev-vdW-DF2": [-10.0, -10.7, -11.2], "optB88-vdW": [-7.7, -8.8, -9.6], "HSE06-D3(BJ)": [-9.3, -10.1, -10.7], "ωB97M-V": [-9.0, -9.9, -10.5], "spread": [2.3, 1.9, 1.6]}}, "reactions": [{"equation": "O–H* + Ru(tmm)(CO)₃ → O–Ru(CO)₃(tmm·H)*"}]}}, "on_the_layer_with_one_molecule_missing": {"the_layer_alone": {"room_above_the_roomiest_site_Å": 4.7, "gap_eV": {"r²SCAN+rVV10": 5.37, "HSE06-D3(BJ)": 6.22}, "band_edges_from_the_vacuum_eV": {"r²SCAN+rVV10": {"highest_filled": -6.68, "lowest_empty": -1.32}, "HSE06-D3(BJ)": {"highest_filled": -7.31, "lowest_empty": -1.1}}, "dipole_e_Å": -0.02}, "binding": {"value": {"quantity": "adsorption energy of the whole precursor, which is negative where it binds", "eV": {"r²SCAN+rVV10": -0.68, "HSE06-D3(BJ)": -0.73, "optB88-vdW": -0.88, "rev-vdW-DF2": -0.57, "ωB97M-V": -0.74}, "agreement": "The slab's 5 methods with dispersion agree on the sign, and span 0.31 eV, or 46% of r²SCAN+rVV10's value."}, "held_by": "no bond or hydrogen bond, going by distances", "shortest_distances_Å": {"its C to the face's H": 2.35}, "height_of_its_Ru_above_the_undisturbed_layer's_highest_heavy_atom_Å": -1.8, "bader_charge_of_the_bound_molecule_e": 0.02}, "reactions": [{"sort": "addition of the face's O–H to its tmm ligand and its Ru", "equation": "O–H* + Ru(tmm)(CO)₃ → O–Ru(CO)₃(tmm·H)*"}, {"sort": "loss of its CO to the gas", "equation": "Ru(tmm)(CO)₃ → Ru(tmm)(CO)₂* + CO", "outcome": "DFT converged a saddle, which in the learned potential leads from the whole precursor to the products. On the way in between the inhibitors, the potential found no hump that lay above both its own top of the reaction and a level 1.1 eV under the gas.", "values": [{"quantity": "energy of the saddle, from the layer and the gas apart", "eV": {"r²SCAN+rVV10": 1.15, "HSE06-D3(BJ)": 1.17, "optB88-vdW": 0.83, "rev-vdW-DF2": 1.22, "ωB97M-V": 1.06}, "agreement": "The slab's 5 methods with dispersion agree on the sign, and span 0.39 eV, or 34% of r²SCAN+rVV10's value."}, {"quantity": "barrier, from the bound precursor to the saddle", "eV": {"r²SCAN+rVV10": 1.83, "HSE06-D3(BJ)": 1.9, "optB88-vdW": 1.71, "rev-vdW-DF2": 1.79, "ωB97M-V": 1.8}, "agreement": "The slab's 5 methods with dispersion span 0.19 eV, or 10% of r²SCAN+rVV10's value."}, {"quantity": "that top less the same reaction's on the clean face, each from its own reactants apart, in its own cell and at its own best site, which needn't be the same one", "eV": {"r²SCAN+rVV10": 0.12, "HSE06-D3(BJ)": 0.23, "optB88-vdW": 0.13, "rev-vdW-DF2": 0.13, "ωB97M-V": 0.22}, "agreement": "The slab's 5 methods with dispersion agree on the sign, and span 0.11 eV, or 92% of r²SCAN+rVV10's value."}, {"quantity": "reaction energy with all the products on the surface, from the layer and the gas apart", "eV": {"r²SCAN+rVV10": 0.91, "HSE06-D3(BJ)": 0.8, "optB88-vdW": 0.6, "rev-vdW-DF2": 1.0, "ωB97M-V": 0.56}, "agreement": "The slab's 5 methods with dispersion agree on the sign, and span 0.44 eV, or 48% of r²SCAN+rVV10's value."}, {"quantity": "reaction energy with its last product in the gas, from the layer and the gas apart", "eV": {"r²SCAN+rVV10": 1.08, "HSE06-D3(BJ)": 1.0, "optB88-vdW": 0.85, "rev-vdW-DF2": 1.16, "ωB97M-V": 0.75}, "agreement": "The slab's 5 methods with dispersion agree on the sign, and span 0.41 eV, or 38% of r²SCAN+rVV10's value."}], "states": [{"state": "the reaction's top", "energy_eV": 1.15, "lengths_Å": {"Ru144–O92": 2.72, "Ru144–C159": 2.75}, "height_of_its_Ru_above_the_undisturbed_layer's_highest_heavy_atom_Å": -2.5, "bonded_neighbours_Å": {"O92": "H93 0.97, Si71 1.62", "Ru144": "C155 1.88, C157 1.89, C146 2.07, C145 2.13, C147 2.25, C148 2.30", "C159": "O160 1.13"}, "bader_charges_e": {"O92": -1.47, "Ru144": 0.85, "C159": 1.09}, "gap_eV": {"r²SCAN+rVV10": 2.88, "HSE06-D3(BJ)": 3.76}, "dipole_e_Å": -0.54}, {"state": "the products on the surface", "energy_eV": 0.91, "lengths_Å": {"Ru144–O92": 2.33, "Ru144–C159": 5.61}, "height_of_its_Ru_above_the_undisturbed_layer's_highest_heavy_atom_Å": -2.7, "bonded_neighbours_Å": {"O92": "H93 0.96, Si71 1.64, Ru144 2.33", "Ru144": "C157 1.88, C155 1.89, C146 2.06, C145 2.14, C147 2.25, C148 2.26, O92 2.33", "C159": "O160 1.13"}, "bader_charges_e": {"O92": -1.43, "Ru144": 0.88, "C159": 1.21}, "gap_eV": {"r²SCAN+rVV10": 3.61, "HSE06-D3(BJ)": 4.45}, "dipole_e_Å": -0.72}, {"state": "the surface without what leaves", "energy_eV": 1.08, "lengths_Å": {"Ru144–O92": 2.34}, "height_of_its_Ru_above_the_undisturbed_layer's_highest_heavy_atom_Å": -2.7, "bonded_neighbours_Å": {"O92": "H93 0.96, Si71 1.64, Ru144 2.34", "Ru144": "C157 1.88, C155 1.89, C146 2.06, C145 2.14, C147 2.25, C148 2.26, O92 2.34"}, "bader_charges_e": {"O92": -1.43, "Ru144": 0.88}, "gap_eV": {"r²SCAN+rVV10": 3.6, "HSE06-D3(BJ)": 4.43}, "dipole_e_Å": -0.73}]}], "not_searched": ["No attack on the inhibitor was searched, since none of the usual sorts suits it and this precursor."], "rates": {"celsius": [150, 250, 350], "gas_pressure_Pa": 10, "log10_collisions_with_a_site_per_second": [4.2, 4.2, 4.1], "the_whole_molecule": {"vibrations": "estimated", "entropy_of_adsorption_J_per_mol_K_at_250_C_and_1_bar": -184, "desorption": {"log10_prefactor_per_second_at_250_C": 17.6, "arrhenius_activation_energy_eV_at_250_C": {"r²SCAN+rVV10": 0.57, "optB88-vdW": 0.76, "HSE06-D3(BJ)": 0.61, "ωB97M-V": 0.62}, "log10_rate_constant_per_second": {"r²SCAN+rVV10": [10.8, 12.1, 13.0], "rev-vdW-DF2": [12.1, "at once", "at once"], "optB88-vdW": [8.4, 10.2, 11.4], "HSE06-D3(BJ)": [10.2, 11.6, 12.6], "ωB97M-V": [10.1, 11.5, 12.5], "spread": [3.7, null, null]}}, "log10_share_of_sites_taken_if_it_did_not_react": {"r²SCAN+rVV10": [-6.6, -7.9, -8.8], "rev-vdW-DF2": [-7.8, -9.0, -9.7], "optB88-vdW": [-4.2, -6.0, -7.2], "HSE06-D3(BJ)": [-6.0, -7.5, -8.4], "ωB97M-V": [-5.9, -7.4, -8.4], "spread": [3.6, 3.0, 2.5]}}, "reactions": [{"equation": "O–H* + Ru(tmm)(CO)₃ → O–Ru(CO)₃(tmm·H)*"}, {"equation": "Ru(tmm)(CO)₃ → Ru(tmm)(CO)₂* + CO", "vibrations": "estimated", "over_its_transition_state_from_the_bound_molecule": {"log10_prefactor_per_second_at_250_C": 12.9, "log10_rate_constant_per_second": {"r²SCAN+rVV10": [-8.6, -4.5, -1.7], "rev-vdW-DF2": [-8.1, -4.1, -1.3], "optB88-vdW": [-7.1, -3.3, -0.7], "HSE06-D3(BJ)": [-9.3, -5.1, -2.2], "ωB97M-V": [-8.2, -4.2, -1.4], "spread": [2.2, 1.8, 1.5]}}, "log10_rate_per_site_per_second_if_it_were_the_only_reaction": {"r²SCAN+rVV10": [-15.1, -12.4, -10.5], "rev-vdW-DF2": [-15.9, -13.0, -11.0], "optB88-vdW": [-11.3, -9.3, -7.9], "HSE06-D3(BJ)": [-15.3, -12.5, -10.6], "ωB97M-V": [-14.1, -11.5, -9.8], "spread": [4.6, 3.7, 3.1]}}]}}, "run_times": ["annealing of the layer with the learned potential PET-MAD and D3(BJ), 2 runs (143 to 164 atoms): 927 to 1,098 s each on 16 vCPUs (AMD EPYC).", "search for the precursor's poses on the layer with the learned potential PET-MAD and D3(BJ), 2 runs (160 to 181 atoms): 895 to 1,099 s each on 16 vCPUs (AMD EPYC).", "search for the precursor's reaction in the layer with the learned potential PET-MAD and D3(BJ), 4 runs (160 to 181 atoms): 3,746 to 4,519 s each on 16 vCPUs (AMD EPYC).", "r²SCAN+rVV10 relaxation of a molecule in the DFT code, with the learned potential PET-MAD choosing the steps, 2 runs (2 to 17 atoms): 14 to 42 s each on 8 vCPUs (AMD EPYC).", "r²SCAN+rVV10 single point of a molecule in the DFT code, with a search for lower electronic states, 2 runs (2 to 17 atoms): 18 to 45 s each on 8 vCPUs (AMD EPYC).", "r²SCAN+rVV10 relaxation, with the learned potential PET-MAD choosing the steps, 20 runs (143 to 181 atoms): 23 to 302 s each on 16 vCPUs (AMD EPYC, Intel Xeon).", "anneals by molecular dynamics, and relaxations with a learned potential, and not DFT, 8 runs (160 to 181 atoms): 145 to 241 s each on one shared H100.", "r²SCAN+rVV10 single point, with a search for lower electronic states, 13 runs (143 to 181 atoms): 60 to 354 s each on 16 vCPUs (AMD EPYC, Intel Xeon).", "r²SCAN+rVV10 search for a saddle in the DFT code, with the learned potential PET-MAD choosing the steps, 4 runs (160 to 181 atoms): 259 to 994 s each on 16 vCPUs (AMD EPYC, Intel Xeon).", "r²SCAN+rVV10 held relaxation, with the learned potential PET-MAD choosing the steps, 2 runs (181 atoms): 113 to 116 s each on 16 vCPUs (AMD EPYC, Intel Xeon).", "rev-vdW-DF2 single point, with a search for lower electronic states, 2 runs (143 to 164 atoms): 42 to 67 s each on 16 vCPUs (AMD EPYC, Intel Xeon).", "optB88-vdW single point, with a search for lower electronic states, 2 runs (143 to 164 atoms): 59 to 94 s each on 16 vCPUs (AMD EPYC, Intel Xeon).", "HSE06-D3(BJ) single point, with a search for lower electronic states, 2 runs (143 to 164 atoms): 297 to 315 s each on 16 vCPUs (AMD EPYC, Intel Xeon).", "ωB97M-V single point, with a search for lower electronic states, 2 runs (143 to 164 atoms): 492 to 552 s each on 16 vCPUs (AMD EPYC).", "rev-vdW-DF2 single point of a molecule in the DFT code, with a search for lower electronic states, 2 runs (2 to 17 atoms): 12 to 36 s each on 8 vCPUs (AMD EPYC).", "optB88-vdW single point of a molecule in the DFT code, with a search for lower electronic states, 2 runs (2 to 17 atoms): 10 to 38 s each on 8 vCPUs (AMD EPYC).", "HSE06-D3(BJ) single point of a molecule in the DFT code, with a search for lower electronic states (17 atoms): 16 s on one H200.", "ωB97M-V single point of a molecule in the DFT code, with a search for lower electronic states (17 atoms): 24 s on one H200.", "HSE06-D3(BJ) single point of a molecule in the DFT code, with a search for lower electronic states (2 atoms): 11 s on 8 vCPUs (AMD EPYC).", "ωB97M-V single point of a molecule in the DFT code, with a search for lower electronic states (2 atoms): 28 s on 8 vCPUs (AMD EPYC).", "rev-vdW-DF2 single points on 5 structures in the DFT code, with a search for lower electronic states (181 atoms): 336 s on 16 vCPUs (Intel Xeon).", "optB88-vdW single points on 5 structures in the DFT code, with a search for lower electronic states (181 atoms): 242 s on 16 vCPUs (AMD EPYC).", "HSE06-D3(BJ) single points on 5 structures in the DFT code, with a search for lower electronic states (181 atoms): 1,340 s on 16 vCPUs (AMD EPYC).", "a run of the DFT code that needed more memory (181 atoms): 3,932 s on 16 vCPUs (Intel Xeon).", "ωB97M-V single points on 5 structures in the DFT code, with a search for lower electronic states (181 atoms): 6,995 s on 32 vCPUs (Intel Xeon).", "rev-vdW-DF2 single points on 6 structures in the DFT code, with a search for lower electronic states (160 atoms): 306 s on 16 vCPUs (AMD EPYC).", "optB88-vdW single points on 6 structures in the DFT code, with a search for lower electronic states (160 atoms): 704 s on 16 vCPUs (Intel Xeon).", "HSE06-D3(BJ) single points on 6 structures in the DFT code, with a search for lower electronic states (160 atoms): 3,152 s on 16 vCPUs (Intel Xeon).", "ωB97M-V single points on 6 structures in the DFT code, with a search for lower electronic states (160 atoms): 12,188 s on 16 vCPUs (Intel Xeon)."]}